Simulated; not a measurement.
{"formula": "Pb6PoS5", "space_group": "C2/m", "property": "relaxed structure and formation energy", "method": {"name": "r²SCAN+rVV10", "program": "dft", "known_error": "On compounds with a large volume per atom in our tests, it missed measured formation enthalpies by 0.06 eV per atom and volumes by 1.7% on average."}, "notes": ["A learned potential took the relaxation's first steps, and DFT finished it. No distortion of lower symmetry was looked for, except any that an order of spins or orbitals brings, so the crystal may be unstable against one.", "The hull is built from a list of measured and predicted phases of these elements, in the same method. Most of those were relaxed by a learned potential and then loosely by DFT, which in a few left the potential's cell as it was.", "Without spin–orbit coupling, which lowers free atoms of Tl, Pb, Bi and Po, the cohesive energy is too high.", "The density takes Po's mass number as 209.", "A label such as Pb1 counts that element's sites, in the structure's order.", "Our list of phases has no other structure of this formula, so none was compared.", "Nearly all the compounds of Po from which the hull is built are copies of like elements' compounds, so a missing competing phase is likelier than usual.", "Polonium has no stable isotope, so this crystal is radioactive.", "Without spin–orbit coupling, the gap in r²SCAN+rVV10 of a compound of Pb, Bi or Po can be far wider than the real one, as it is in PbTe and Bi₂Te₃.", "With spin–orbit coupling a gap in r²SCAN+rVV10 is usually too narrow, so it needn't be nearer the real one than the gap without."], "caution": "Some of these results are doubtful; see the notes after them.", "values": {"formation_energy_eV_per_atom": -0.576, "energy_above_hull_meV_per_atom": 39, "cohesive_energy_eV_per_atom": 3.61, "band_gap_eV": 0.49, "gap_is_direct": true, "least_direct_gap_eV": 0.49, "density_g_per_cm3": 8.01, "volume_Å3_per_atom": 27.86, "magnetic_order": "none", "formation_energy_with_spin_orbit_eV_per_atom": -0.456, "band_gap_with_spin_orbit_eV": 0.0, "states_at_fermi_level_with_spin_orbit_per_eV_per_atom": null, "dimensions_of_bonding": 3, "is_polar": false, "nearest_neighbours_Å": {"Pb–S": 2.86, "Pb–Po": 3.19}, "neighbours": {"Pb1": "5 S (1 at 2.86, 2 at 2.94 and 2 at 3.09 Å) and 1 Po at 3.21 Å", "Pb2": "5 S at 2.96 to 3.10 Å and 1 Po at 3.19 Å", "Po": "6 Pb (4 at 3.19 and 2 at 3.21 Å) [octahedron]", "S1": "6 Pb (2 at 2.86 and 4 at 3.07 Å)", "S2": "6 Pb (2 at 2.96, 2 at 2.99 and 2 at 3.09 Å)", "S3": "6 Pb (2 at 2.94, 2 at 2.96 and 2 at 3.10 Å)"}, "lowest_mixture_of_other_formulas": [{"formula": "PbS", "space_group": "Fm-3m", "share_of_atoms": 0.833, "formation_energy_eV_per_atom": -0.671, "structure_is_from": "the Materials Project"}, {"formula": "PbPo", "space_group": "Fm-3m", "share_of_atoms": 0.167, "formation_energy_eV_per_atom": -0.334}], "energy_above_that_mixture_meV_per_atom": 39}, "structure": {"cell": {"a": 7.407, "b": 12.927, "c": 7.425, "beta": 109.87}, "sites": [["Pb", "4i", 0.2627, 0, 0.7336], ["Pb", "8j", 0.2353, 0.3227, 0.7435], ["Po", "2a", 0, 0, 0], ["S", "2d", 0, 0.5, 0.5], ["S", "4g", 0, 0.3284, 0], ["S", "4h", 0, 0.1573, 0.5]], "relaxed_in": "r²SCAN+rVV10", "before_relaxation": {"source": "a guess, made by putting other elements into another crystal's structure, with its cell estimated from like compounds, by learned potentials and a fit to DFT's volumes", "space_group": "C2/m", "cell": {"a": 7.472, "b": 12.997, "c": 7.48, "beta": 109.7}, "sites": [["Pb", "4i", 0.261, 0, 0.7279], ["Pb", "8j", 0.2348, 0.3215, 0.7457], ["Po", "2a", 0, 0, 0], ["S", "2d", 0, 0.5, 0.5], ["S", "4g", 0, 0.3274, 0], ["S", "4h", 0, 0.157, 0.5]]}}, "notes_on_the_results": {"notes": ["The values with spin–orbit coupling rest on a further run, with no atom moved. All the others leave it out. In our tests on four compounds of Pb, formation energies lay 0.12 eV per atom below measured enthalpies on average without the coupling, and 0.03 below with it. Its states at the Fermi level have no value with spin–orbit coupling, since the mesh of k-points doesn't resolve so few.", "With a gap as narrow as this crystal's, r²SCAN+rVV10 can put the wrong valley lowest, as it does in Ge.", "Through its 5 S, each Pb shares edges with 8 Pb, and corners with 9 Pb (Pb–S–Pb 96 to 180°). That count leaves out Po.", "The formation energy is relative to fcc Pb, simple cubic Po and orthorhombic S₈.", "The relaxed crystal is itself among the listed phases, one built by analogy with a form of Pb₆TeS₅.", "No moments survive from a start with parallel spins.", "The band gap is direct, at Γ. The valence bands are as high at the zone-boundary point k = (0, 1, 0), to within 0.01 eV. Here k is in the reciprocal axes of the conventional cell.", "With spin–orbit coupling it has no gap, as the valence and conduction bands overlap by at least 0.02 eV."]}, "run_times": {"relaxation_and_ground_state": ["The learned potential PET-MAD, first guess at the structure, which DFT may not use (12 atoms): 9 s on 4 vCPUs (Intel Xeon).", "r²SCAN+rVV10 single point, 2 runs (12 atoms): 26 s (36 k-points) and 76 s (3×3×3 k-mesh, spin-polarised) on 4 vCPUs (Intel Xeon).", "r²SCAN+rVV10 single point (12 atoms, 5×5×5 k-mesh): 12 s on 16 vCPUs (Intel Xeon).", "r²SCAN+rVV10 relaxation (12 atoms, 4×4×4 k-mesh, 12 steps): 95 s on 16 vCPUs (Intel Xeon).", "r²SCAN+rVV10 single point with band energies, 2 runs (12 atoms, 80 k-points): 13 s (bands at 32 k-points) and 25 s (bands at 129 k-points) on 16 vCPUs (Intel Xeon).", "r²SCAN+rVV10+SOC single point with band energies (12 atoms, 36 k-points, bands at 7 k-points): 62 s on 16 vCPUs (Intel Xeon).", "r²SCAN+rVV10+SOC single point with density of states (12 atoms, 4×4×4 k-mesh, 8×8×8 k-mesh for the density of states): 4.8 min on 16 vCPUs (Intel Xeon).", "Together these used 2.3 vCPU-hours."]}}